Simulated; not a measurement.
{"series": "GaN with n In on cation sites, in a cell of 48 formula units, as a film at +1% strain", "what_changes": "the number n", "about": "These values are gathered from the members' own records, and the series may have further members that aren't given here. A pair of members is compared in the methods that have both. The methods disagree on it if two put it in opposite orders, each by more than any stated margin, and it's otherwise too close to tell if one is within that margin. Signs are counted likewise. A percentage is null where the mean size is within the margin. Agreement between methods doesn't show that they're right.", "quantities": [{"quantity": "the wurtzite phase's gap, in eV", "methods_and_checks": ["DFT, from structures that the learned potential PET-MAD proposed. Each semilocal functional has its own relaxations, and any other method is a single point on those of r²SCAN+rVV10. A film is a bulk cell, strained from its own composition's stress-free wurtzite phase. The gap counts a defect's level. The nearest checks against measurements follow. The HSE06 gap, against AlScN, AlBN, AlYN and ZnMgO films: 12% off on 13 values (mark 10%); the changes are 39% off; 7 of 8 go the right way. This missed our marks."], "members": [{"member": "n = 0 (Ga48N48)", "r²SCAN+rVV10": 2.26, "r²SCAN": 2.26, "PBEsol": 1.79, "LDA": 2.04, "HSE06": 3.15, "G₀W₀@r²SCAN": 3.46}, {"member": "n = 4 (Ga44In4N48)", "r²SCAN+rVV10": 1.97, "r²SCAN": 1.96, "PBEsol": 1.53, "LDA": 1.75, "HSE06": 2.84}, {"member": "n = 8 (Ga40In8N48)", "r²SCAN+rVV10": 1.72, "r²SCAN": 1.71, "PBEsol": 1.3, "LDA": 1.5, "HSE06": 2.56}, {"member": "n = 16 (Ga32In16N48)", "r²SCAN+rVV10": 1.27, "r²SCAN": 1.27, "PBEsol": 0.88, "LDA": 1.06, "HSE06": 2.07}], "agreement": {"margin": 0.03, "all methods": {"on_each_member's_sign": {"agree": 4, "disagree": 0}, "on_each_pair's_order": {"agree": 6, "disagree": 0}}, "r²SCAN against r²SCAN+rVV10": {"on_each_member's_sign": {"agree": 4, "disagree": 0}, "on_each_pair's_order": {"agree": 6, "disagree": 0}, "mean_difference": -0.005, "mean_absolute_difference_as_percent_of_the_mean_size": 0.3, "mean_absolute_difference_in_changes_between_members_as_percent_of_their_mean_size": 1.2}, "PBEsol against r²SCAN+rVV10": {"on_each_member's_sign": {"agree": 4, "disagree": 0}, "on_each_pair's_order": {"agree": 6, "disagree": 0}, "mean_difference": -0.43, "mean_absolute_difference_as_percent_of_the_mean_size": 23.8, "mean_absolute_difference_in_changes_between_members_as_percent_of_their_mean_size": 8.1}, "LDA against r²SCAN+rVV10": {"on_each_member's_sign": {"agree": 4, "disagree": 0}, "on_each_pair's_order": {"agree": 6, "disagree": 0}, "mean_difference": -0.217, "mean_absolute_difference_as_percent_of_the_mean_size": 12.0, "mean_absolute_difference_in_changes_between_members_as_percent_of_their_mean_size": 0.9}, "HSE06 against r²SCAN+rVV10": {"on_each_member's_sign": {"agree": 4, "disagree": 0}, "on_each_pair's_order": {"agree": 6, "disagree": 0}, "mean_difference": 0.85, "mean_absolute_difference_as_percent_of_the_mean_size": 47.1, "mean_absolute_difference_in_changes_between_members_as_percent_of_their_mean_size": 9.3}}}, {"quantity": "the barrier to uniform reversal by the layered hexagonal structure, in meV per formula unit", "methods_and_checks": ["DFT, from structures that the learned potential PET-MAD proposed. Each semilocal functional has its own relaxations, and any other method is a single point on those of r²SCAN+rVV10. A film is a bulk cell, strained from its own composition's stress-free wurtzite phase. A barrier is its top over the starting state, so it leaves out the larger climb from any lower structure on the way. Barriers have no measured values. The nearest checks against measurements follow, for r²SCAN+rVV10. The steepest slope of a uniform reversal's energy against its polarisation, in stress-free cells, against alloy films' coercive fields: 4.0 times as large on 9 values (mark 50%). This missed our marks. In clamped AlScN it's 6 times. Films switch by nuclei and moving walls. That slope's relative changes, against those of coercive fields: the changes are 39% off; 12 of 14 go the right way. This met our marks."], "members": [{"member": "n = 0 (Ga48N48)", "r²SCAN+rVV10": 534.7, "r²SCAN": 530.5, "PBEsol": 509.9, "LDA": 534.3, "HSE06": 536.4, "RPA@r²SCAN": 544.1}, {"member": "n = 4 (Ga44In4N48)", "r²SCAN+rVV10": 518.3, "r²SCAN": 513.2, "PBEsol": 495.3, "LDA": 519.3, "HSE06": 520.2}, {"member": "n = 8 (Ga40In8N48)", "r²SCAN+rVV10": 503.8, "r²SCAN": 498.4, "PBEsol": 481.8, "LDA": 505.6, "HSE06": 506.8}, {"member": "n = 16 (Ga32In16N48)", "r²SCAN+rVV10": 471.3, "r²SCAN": 465.8, "PBEsol": 452.6, "LDA": 475.4, "HSE06": 476.1}], "agreement": {"margin": 2.0, "all methods": {"on_each_member's_sign": {"agree": 4, "disagree": 0}, "on_each_pair's_order": {"agree": 6, "disagree": 0}}, "r²SCAN against r²SCAN+rVV10": {"on_each_member's_sign": {"agree": 4, "disagree": 0}, "on_each_pair's_order": {"agree": 6, "disagree": 0}, "mean_difference": -5.05, "mean_absolute_difference_as_percent_of_the_mean_size": 1.0, "mean_absolute_difference_in_changes_between_members_as_percent_of_their_mean_size": 2.1}, "PBEsol against r²SCAN+rVV10": {"on_each_member's_sign": {"agree": 4, "disagree": 0}, "on_each_pair's_order": {"agree": 6, "disagree": 0}, "mean_difference": -22.1, "mean_absolute_difference_as_percent_of_the_mean_size": 4.4, "mean_absolute_difference_in_changes_between_members_as_percent_of_their_mean_size": 9.4}, "LDA against r²SCAN+rVV10": {"on_each_member's_sign": {"agree": 4, "disagree": 0}, "on_each_pair's_order": {"agree": 6, "disagree": 0}, "mean_difference": 1.62, "mean_absolute_difference_as_percent_of_the_mean_size": 0.4, "mean_absolute_difference_in_changes_between_members_as_percent_of_their_mean_size": 7.0}, "HSE06 against r²SCAN+rVV10": {"on_each_member's_sign": {"agree": 4, "disagree": 0}, "on_each_pair's_order": {"agree": 6, "disagree": 0}, "mean_difference": 2.85, "mean_absolute_difference_as_percent_of_the_mean_size": 0.6, "mean_absolute_difference_in_changes_between_members_as_percent_of_their_mean_size": 5.1}}}, {"quantity": "the barrier on the lowest free path found, in meV per formula unit", "methods_and_checks": ["DFT, from structures that the learned potential PET-MAD proposed. Each semilocal functional has its own relaxations, and any other method is a single point on those of r²SCAN+rVV10. A film is a bulk cell, strained from its own composition's stress-free wurtzite phase. A barrier is its top over the starting state, so it leaves out the larger climb from any lower structure on the way. On a free path the rows of atoms needn't reverse in step, so its barrier depends on the cell's size. The main method is r²SCAN+rVV10. The other methods have only the saddle that is highest in the main one. Barriers have no measured values. The nearest checks against measurements follow, for r²SCAN+rVV10. The steepest slope of a uniform reversal's energy against its polarisation, in stress-free cells, against alloy films' coercive fields: 4.0 times as large on 9 values (mark 50%). This missed our marks. In clamped AlScN it's 6 times. Films switch by nuclei and moving walls. That slope's relative changes, against those of coercive fields: the changes are 39% off; 12 of 14 go the right way. This met our marks."], "members": [{"member": "n = 0 (Ga48N48)", "r²SCAN+rVV10": 121.4, "r²SCAN": 115.4, "PBEsol": 113.9, "LDA": 121.6, "HSE06": 113.6}, {"member": "n = 4 (Ga44In4N48)", "r²SCAN+rVV10": 112.8, "r²SCAN": 106.4, "PBEsol": 105.6, "LDA": 113.2, "HSE06": 104.2}, {"member": "n = 8 (Ga40In8N48)", "r²SCAN+rVV10": 113.3, "r²SCAN": 107.3, "PBEsol": 105.9, "LDA": 113.3, "HSE06": 105.9}, {"member": "n = 16 (Ga32In16N48)", "r²SCAN+rVV10": 104.6, "r²SCAN": 97.7, "PBEsol": 97.2, "LDA": 104.7, "HSE06": 95.0}], "agreement": {"margin": 2.0, "all methods": {"on_each_member's_sign": {"agree": 4, "disagree": 0}, "on_each_pair's_order": {"agree": 5, "disagree": 0, "too_close_to_tell": 1}}, "r²SCAN against r²SCAN+rVV10": {"on_each_member's_sign": {"agree": 4, "disagree": 0}, "on_each_pair's_order": {"agree": 5, "disagree": 0, "too_close_to_tell": 1}, "mean_difference": -6.32, "mean_absolute_difference_as_percent_of_the_mean_size": 5.6, "mean_absolute_difference_in_changes_between_members_as_percent_of_their_mean_size": 6.1}, "PBEsol against r²SCAN+rVV10": {"on_each_member's_sign": {"agree": 4, "disagree": 0}, "on_each_pair's_order": {"agree": 5, "disagree": 0, "too_close_to_tell": 1}, "mean_difference": -7.37, "mean_absolute_difference_as_percent_of_the_mean_size": 6.5, "mean_absolute_difference_in_changes_between_members_as_percent_of_their_mean_size": 1.8}, "LDA against r²SCAN+rVV10": {"on_each_member's_sign": {"agree": 4, "disagree": 0}, "on_each_pair's_order": {"agree": 5, "disagree": 0, "too_close_to_tell": 1}, "mean_difference": 0.175, "mean_absolute_difference_as_percent_of_the_mean_size": 0.2, "mean_absolute_difference_in_changes_between_members_as_percent_of_their_mean_size": 2.6}, "HSE06 against r²SCAN+rVV10": {"on_each_member's_sign": {"agree": 4, "disagree": 0}, "on_each_pair's_order": {"agree": 5, "disagree": 0, "too_close_to_tell": 1}, "mean_difference": -8.35, "mean_absolute_difference_as_percent_of_the_mean_size": 7.4, "mean_absolute_difference_in_changes_between_members_as_percent_of_their_mean_size": 14.5}}}, {"quantity": "the polarisation that reverses by the layered hexagonal structure, in μC/cm²", "methods_and_checks": ["DFT, from structures that the learned potential PET-MAD proposed. Each semilocal functional has its own relaxations, and any other method is a single point on those of r²SCAN+rVV10. A film is a bulk cell, strained from its own composition's stress-free wurtzite phase. The nearest checks against measurements follow, for r²SCAN+rVV10. The polarisation, against the remanent one of AlScN, AlBN, AlYN, AlGdN, GaScN and ZnMgO films: 7% off on 15 values (mark 10%); the changes are 37% off; 6 of 6 go the right way. This met our marks."], "members": [{"member": "n = 0 (Ga48N48)", "r²SCAN+rVV10": 130.3, "r²SCAN": 129.8, "PBEsol": 129.9, "LDA": 132.6}, {"member": "n = 4 (Ga44In4N48)", "r²SCAN+rVV10": 127.5, "r²SCAN": 127.0, "PBEsol": 127.3, "LDA": 129.9}, {"member": "n = 8 (Ga40In8N48)", "r²SCAN+rVV10": 124.9, "r²SCAN": 124.3, "PBEsol": 124.7, "LDA": 127.3}, {"member": "n = 16 (Ga32In16N48)", "r²SCAN+rVV10": 120.0, "r²SCAN": 119.4, "PBEsol": 120.0, "LDA": 122.4}], "agreement": {"margin": 0.3, "all methods": {"on_each_member's_sign": {"agree": 4, "disagree": 0}, "on_each_pair's_order": {"agree": 6, "disagree": 0}}, "r²SCAN against r²SCAN+rVV10": {"on_each_member's_sign": {"agree": 4, "disagree": 0}, "on_each_pair's_order": {"agree": 6, "disagree": 0}, "mean_difference": -0.55, "mean_absolute_difference_as_percent_of_the_mean_size": 0.4, "mean_absolute_difference_in_changes_between_members_as_percent_of_their_mean_size": 1.2}, "PBEsol against r²SCAN+rVV10": {"on_each_member's_sign": {"agree": 4, "disagree": 0}, "on_each_pair's_order": {"agree": 6, "disagree": 0}, "mean_difference": -0.2, "mean_absolute_difference_as_percent_of_the_mean_size": 0.2, "mean_absolute_difference_in_changes_between_members_as_percent_of_their_mean_size": 3.6}, "LDA against r²SCAN+rVV10": {"on_each_member's_sign": {"agree": 4, "disagree": 0}, "on_each_pair's_order": {"agree": 6, "disagree": 0}, "mean_difference": 2.37, "mean_absolute_difference_as_percent_of_the_mean_size": 1.9, "mean_absolute_difference_in_changes_between_members_as_percent_of_their_mean_size": 0.9}}}]}